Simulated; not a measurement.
{"formula": "BaNb2O6", "space_group": "C222_1", "property": "a calculation that gave no result", "of": {"calculation": "a search for hops in a learned potential", "settings": {"ion": "O", "by": "interstitial"}}, "method": {"name": "a search for hops in a learned potential, for the crystal as relaxed in r²SCAN", "program": "UPET 0.3.1, and the DFT code"}, "notes": ["The remaining notes are on the crystal's structure and ground state.", "A real form can lie above another if it is made at high pressure or temperature. DFT can also misrank two forms, as r²SCAN puts rutile above anatase, and hcp Co above bcc.", "In a wide-gap oxide of Ti, V, Nb, Ta, Mo or W, the gap in r²SCAN is typically 0 to 15% below the measured edge of absorption, by our tests."], "structure": {"cell": {"a": 7.821, "b": 12.28, "c": 10.34}, "sites": [["Ba", "4b", 0, 0.0735, 0.25], ["Ba", "4b", 0, 0.6304, 0.25], ["Nb", "8c", 0.2284, 0.3617, 0.0722], ["Nb", "8c", 0.2318, 0.1431, 0.9228], ["O", "4a", 0.1979, 0, 0], ["O", "4a", 0.8089, 0, 0], ["O", "8c", -0.0003, 0.3799, 0.4649], ["O", "8c", -0.0021, 0.1589, 0.6146], ["O", "8c", 0.2197, 0.201, 0.3914], ["O", "8c", 0.2147, 0.4189, 0.25], ["O", "8c", 0.2191, 0.2035, 0.1078]], "relaxed_in": "r²SCAN", "starting_structure": "a measured one from the Crystallography Open Database"}, "ground_state": {"method": "r²SCAN", "program": "dft", "energy_above_hull_meV_per_atom": 7, "magnetic_order": "none"}, "notes_on_the_results": {"notes": ["No barrier is given for interstitial O, since the search in the learned potential failed to reach the saddle of a hop that may decide the barrier, and a second search, in PET-OMat, gave no sound path either. So DFT had no sound path to calculate. The search ran in the learned potential PET-MAD, in a supercell of 108 atoms that repeats every 10.3 Å, with the crystal's lattice held. The interstitial and its saddles were then relaxed again in a cell of 324 atoms (16.1 Å), whose energies are given. The potential has no notion of charge. The interstitial can rest in several forms. The lowest turned up only along one of the paths, and is at (0.33, 0.14, 0.74), with 2 Nb at 2.04 to 2.09 Å and 1 O at 1.45 Å. Form A, which is 0.07 eV higher, is a pair of O atoms 1.44 Å apart that share one O6 site. Form B, which is 0.08 eV higher, is at (0.33, 0.14, 0.75), with 2 Nb at 2.05 to 2.10 Å and 1 O at 1.45 Å. Form C, which is 0.20 eV higher, is a pair of O atoms 1.44 Å apart that share one O3 site. Form D, which is 0.24 eV higher, is at (0.53, 0.06, 0.51), with 1 Nb at 2.01 Å and 1 O at 1.46 Å. Form F, which is 0.34 eV higher, is at (0.20, 0.03, 0.06), with 2 Nb at 2.04 to 2.30 Å and 1 O at 1.45 Å. Form G, which is 0.42 eV higher, is at (0.51, 0.09, 0.60), with 2 Nb at 2.10 to 2.20 Å and 1 O at 1.43 Å. Form H, which is 0.40 eV higher, is at (0.51, 0.18, 0.57), with 2 Nb at 2.05 to 2.16 Å and 1 O at 1.46 Å. Form E is 0.34 eV higher. Energies are counted from the interstitial's lowest form. The interstitial's lowest hops are one from form A to form B, of 0.75 Å, with its saddle at 0.10 eV; one from form D to form H, in which 2 atoms move, but not in step, by 0.81 and 0.80 Å, at 0.40 eV; one from form H to form G, in which 2 atoms move together, by 0.80 and 0.79 Å, at 0.81 eV; one from form D to form F, of 2.23 Å, at 1.37 eV; one from form A to form C, in which 3 atoms move, but not in step, by 2.18, 0.80 and 0.80 Å, at 1.50 eV. Of 80 candidate hops, 13 were followed to a saddle, and 7 of those proved to be several hops in a row. Halfway along, and roughly relaxed by the potential in the smaller cell, 3 hops whose saddles weren't reached lie at 0.52 eV, 0.57 eV and 0.61 eV. The search broke down there, so that is no result. 2 of their bands had their highest images at 19.12 eV and 23.68 eV when given up, which is no result either. The search was then repeated with PET-OMat as the potential. As the potential relaxes them, without DFT, the hops that it followed to a saddle cross the crystal in the ab plane at 1.11 eV, which fails a check and may be far off. That figure doesn't count as a value. Halfway along, and roughly relaxed by the potential in the smaller cell, 3 hops whose saddles weren't reached lie at 0.45 eV, 0.46 eV and 0.47 eV. The search broke down there, so that is no result. Their bands had their highest images at 15.17 eV, 23.47 eV and 13.60 eV when given up, which is no result either. Every barrier, place, length and energy here, but the perfect crystal's, comes from structures that the learned potential relaxed and DFT didn't. Fixed settings of the search for hops, unless a run says otherwise: BFGS relaxes the defect's forms to 0.015 eV/Å or for 150 steps, whichever comes first. Each hop is first relaxed halfway along, in up to 5 of the roomiest ways past the atoms in between. Only hops that may bear on a barrier, and a few more, get a band, by one of those ways. Another way gets one only if its middle lies below that band's top, so a lower way can be missed. A band starts with 5 to 9 images between its ends, and has springs of 1 eV/Å² and the improved tangent. FIRE moves it to 0.3 eV/Å or for 25 steps, and then, with its top image climbing and looser limits for the others, to 0.04 eV/Å or for 80 steps. A band that passes a resting place is split there. A top image that hasn't settled is then moved on its own, by BFGS. A hop is given up if its ends relax to other places, if over 0.12 eV/Å is left on its top image, or if an atom jumps over 2.2 Å between images. In a larger cell BFGS relaxes each form and saddle to 0.01 eV/Å or for 110 steps, with a saddle kept from moving along its unstable mode, or along its band if none is found. It counts as lost there if its fastest atom's distance to one of its 4 nearest neighbours changes by over 0.3 Å. Any band still running 120 minutes into the search is stopped, and so is any relaxation at 180 minutes. Fixed settings of the denser bands in PET-MAD: up to 12 hops that still have no saddle, and may decide the easiest path or the barrier that was asked for, get such bands from two starts, and keep the lower. Those have 7 to 35 images between their ends, whatever number the run has set, and springs of 5 eV/Å². FIRE moves them whole for up to 250 steps, and only then do their top images climb, by BFGS. They are given up 220 minutes into the search, and in this potential the search's other two limits on time are 180 minutes longer than usual. Within one search, any second potential only recalculates the energies, with no atom moved, and its figures aren't given here.", "The remaining notes are on the crystal's structure and ground state.", "The crystal lies 7 meV per atom above another structure of this formula, a measured one (COD 1534920) in space group P2_1/c."]}, "run_times": {"this_calculation": ["The learned potential PET-MAD, relaxations and nudged elastic bands for an interstitial's hops, then single points of the smaller cell in PET-OMat (109 atoms, at least 13 paths, minima and saddles relaxed again with 325 atoms): 5.1 h on 16 vCPUs (AMD EPYC).", "The learned potential PET-OMat, relaxations and nudged elastic bands for an interstitial's hops, then single points of the smaller cell in PET-MAD (109 atoms, at least 14 paths, minima and saddles relaxed again with 325 atoms): 5.1 h on 16 vCPUs (Intel Xeon).", "Together these used 163 vCPU-hours."]}}